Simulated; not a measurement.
{"formula": "CaPd4CuGa2", "space_group": "R-3m", "property": "orbital make-up of the electronic states", "method": {"name": "r²SCAN, with Löwdin's projections of the states", "program": "our DFT code", "known_error": "In our tests on 61 crystals, our DFT code and VASP agreed within 0.05 eV on a centre and 1 point on a share nine times in ten, but another choice of orbitals often changes a share by 10 to 60% of itself, and typically moves a centre by 0.1 eV, or by 0.3 for an early metal's d and 0.7 for a metal's p."}, "notes": ["Our DFT code projects the states on free atoms' orbitals, made orthogonal by Löwdin's method, and our own script averages over energy, so counts and shares are approximate.", "A shell's centre is the mean energy of the middle 80% of its filled states, over all its element's atoms, and its marks are the means around their 10% and 90% points. Its count includes its share of the bonds, so a formally empty shell has one too.", "Energies are from the Fermi level, and states are counted down to −12 eV, or −17 for Ga 4s and Ga 4p. A shell may have gaps between its marks, so its centre is a mean and needn't be a level. Weight in a distant band can pull a mark far out, and the centre too.", "Densities of states are of both spins, and are converged to about 5%, except beside narrow peaks and in dips. Those at the Fermi level are averaged over about 0.1 eV, so beside a steep edge they take in its tail.", "The rest of the states lies in shells that aren't named, such as most elements' outer s, or in no orbital, as between the atoms. Most metals' empty p shells aren't projected on, so their neighbours' counts and shares take in part of that weight.", "The empty d shell of Ca is projected on for the shares, and not for the counts.", "The d shell of Ca is wide enough to take in part of the neighbours' states, so its weight at the Fermi level can be too high."], "values": {"filled_shells": {"Pd 4d": {"electrons_per_atom": 9.4, "centre_eV": -3.28, "lower_mark_eV": -5.0, "upper_mark_eV": -1.7}, "Cu 3d": {"electrons_per_atom": 9.8, "centre_eV": -2.57, "lower_mark_eV": -4.4, "upper_mark_eV": -1.5}, "Ga 4s": {"electrons_per_atom": 1.3, "centre_eV": -6.91, "lower_mark_eV": -8.6, "upper_mark_eV": -1.8}, "Ga 4p": {"electrons_per_atom": 2.3, "centre_eV": -3.37, "lower_mark_eV": -5.7, "upper_mark_eV": -0.4}}, "states_at_the_fermi_level_per_eV_per_atom": 0.45, "mean_states_per_eV_per_atom_in_ranges_from_the_fermi_level": {"−1.5 to 0 eV": 0.4, "−0.3 to 0 eV": 0.46, "0 to 0.3 eV": 0.4, "0 to 1.5 eV": 0.37}, "shares_at_the_fermi_level_percent": {"Ga 4p": 34, "Pd 4d": 28, "Ca 3d": 9, "Cu 3d": 4, "Ga 4s": 4, "the rest": 21}, "states_at_the_fermi_level_per_eV_per_atom_of_its_element": {"Ca 3d": 0.32, "Pd 4d": 0.25, "Cu 3d": 0.15, "Ga 4s": 0.072, "Ga 4p": 0.61}}, "structure": {"cell": {"a": 4.264, "c": 25.291}, "sites": [["Ca", "3a", 0, 0, 0], ["Pd", "6c", 0, 0, 0.1296], ["Pd", "6c", 0, 0, 0.4022], ["Cu", "3b", 0, 0, 0.5], ["Ga", "6c", 0, 0, 0.2366]], "relaxed_in": "r²SCAN", "starting_structure": "a calculated one from the Alexandria database"}, "ground_state": {"method": "r²SCAN", "program": "our DFT code", "energy_above_hull_meV_per_atom": 88, "magnetic_order": "none"}, "notes_on_the_results": {"notes": ["Within 1.5 eV of the Fermi level the density of states, per eV and atom and averaged over about 0.1 eV, is highest (0.94) at the lower end of that range. Within 1.5 eV of the Fermi level it is lowest (0.30) at −0.55 eV."]}, "run_times": {"this_property": ["Our DFT code, r²SCAN single point with density of states, 2 runs (8 atoms, 10×10×10 k-mesh, 18×18×18 k-mesh for the density of states): 27 to 49 s each on 16 vCPUs.", "Of these, the runs added for the analysis of the shells (methods run: r²SCAN) used 13 vCPU-minutes.", "Of these, the runs added for the analysis of the Fermi level (methods run: r²SCAN) used 7.2 vCPU-minutes.", "A calculation may also rest on runs that weren't added for it."]}}